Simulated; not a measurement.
{"formula": "Ni8Pd", "space_group": "I4/mmm", "property": "band gap", "method": {"name": "HSE06, without phonons or spin–orbit coupling", "program": "dft", "known_error": "In our tests HSE06 closed several narrow gaps, of up to 0.3 eV, and an optical one of 0.75 eV. A zero can also be false where the real crystal has a lower symmetry."}, "notes": ["The remaining notes are on the crystal's structure and ground state.", "r²SCAN can give a metal moments that are too large, or that the real one lacks, and can choose the wrong order."], "values": {"band_gap_eV": 0.0}, "structure": {"cell": {"a": 7.509, "c": 3.529}, "sites": [["Ni", "8h", 0.3278, 0.3278, 0], ["Ni", "8i", 0.3384, 0, 0], ["Pd", "2a", 0, 0, 0]], "relaxed_in": "r²SCAN", "starting_structure": "a calculated one from the Alexandria database"}, "ground_state": {"method": "r²SCAN", "program": "dft", "energy_above_hull_meV_per_atom": 23, "band_gap_eV": 0.0, "magnetic_order": "ferromagnetic"}, "notes_on_the_results": {"notes": ["Neither spin has a gap at the Fermi level in HSE06."]}, "run_times": {"this_property": ["HSE06 single point with band energies (9 atoms, 192 k-points, bands at 6 k-points, spin-polarised): 6.5 min on 16 vCPUs (AMD EPYC).", "HSE06 single point (9 atoms, 192 k-points, spin-polarised): 2.1 min on 16 vCPUs (AMD EPYC).", "Together these used 2.3 vCPU-hours."]}}